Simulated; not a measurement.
{"formula": "PtSe2", "space_group": "R-3m", "property": "quasiparticle band gap", "method": {"name": "G₀W₀ from r²SCAN with the DFT code's correction for the incomplete basis, without phonons or spin–orbit coupling, but for the values that name the coupling", "program": "The DFT code, with the basis correction from", "known_error": "In our tests on 13 compounds of Ru, Pd, Os, Ir or Pt, G₀W₀ from r²SCAN with the basis correction and the self-energy's diagonal alone missed 8 measured band gaps by 0.1 eV on average (by 13% in the median) and by 0.3 at worst, and was too wide in 5 and too narrow in 3. It lay from 0.12 eV below to 0.54 eV above the 5 measured optical gaps, which excitons can lower, and differed from them by 10% in the median. Spin–orbit coupling was included in those tests."}, "notes": ["For the gap with spin–orbit coupling, each band edge is moved as the coupling moves it in r²SCAN.", "Coordinates of k are in the reciprocal axes of the conventional cell."], "caution": "Some of these results are doubtful; see the notes after them.", "structure": {"cell": {"a": 3.692, "c": 17.276}, "sites": [["Pt", "3a", 0, 0, 0], ["Se", "6c", 0, 0, 0.2568]], "relaxed_in": "r²SCAN+rVV10", "starting_structure": "a calculated one from the Open Quantum Materials Database"}, "values": {"band_gap_eV": 0.81, "gap_type": "indirect", "valence_top_at": "near k = (0.06, 0.02, 0)", "conduction_bottom_at": "near k = (0.26, 0, 0.97)", "least_direct_gap_eV": 1.29, "least_direct_gap_at": "near k = (0.23, 0, 0.89)", "numerical_error_eV": 0.25, "quasiparticle_weight_at_valence_top": 0.75, "quasiparticle_weight_at_conduction_bottom": 0.76, "gap_between_the_same_states_in_r²SCAN_eV": 0.54, "gap_between_the_same_states_with_bare_exchange_eV": 4.7, "band_gap_with_spin_orbit_eV": 0.79, "valence_top_with_spin_orbit_at": "Γ", "least_direct_gap_with_spin_orbit_eV": 1.25}, "measured": ["Measured on PtSe2 (1T, P-3m1): band gap 0.62 eV (film, bilayer, scanning tunneling spectroscopy)."], "ground_state": {"method": "r²SCAN+rVV10", "program": "dft", "energy_above_hull_meV_per_atom": 10, "band_gap_eV": 0.47, "band_gap_with_spin_orbit_eV": 0.44, "magnetic_order": "none"}, "notes_on_the_results": {"notes": ["G₀W₀ starts from r²SCAN without rVV10, whose gap on this structure is 0.50 eV.", "In r²SCAN+rVV10 the conduction-band bottom is at a point near k = (0.25, 0.25, 0), where G₀W₀'s band is too near its own bottom to tell which is lower.", "On 256 k-points, with the screening and the empty bands cut off at 100 eV, G₀W₀'s gap is an unconverged 1.04 eV between the final edge states. Extrapolating the mesh, from 108 and 256 points, changes that by 0.00 eV. The DFT code's own correction for the incomplete basis, taken from two further runs on that finer mesh, one without it and one with it and with the program's own choice of bands and screening cutoff, changes it by −0.23 eV. An edge lies between the mesh's points, where the correction is interpolated. The numerical error is about ±0.25 eV, mostly from the basis. The basis's share of that error isn't measured for this crystal, but is taken as 40% of the correction, and at least 0.25 eV.", "The compact d levels of Pt converge very slowly with the basis in GW, so where they form a band edge, the gap rests on the DFT code's correction for that basis, and may be off by a few tenths of an eV. Its accuracy isn't established for Pt, where the error may be larger.", "As is usual, this G₀W₀ takes only the self-energy's diagonal, and linearises the quasiparticle equation. The weights Z are from the runs without the basis correction.", "The DFT code gives the quasiparticle levels and their correction for the basis, and our own scripts extrapolate them in k-points and interpolate them onto a denser mesh of k-points.", "The remaining notes are on the crystal's structure and ground state.", "The crystal lies 10 meV per atom above another structure of this formula, a measured one (COD 1539198) in space group P-3m1."]}, "run_times": {"this_property": ["G₀W₀@r²SCAN quasiparticle energies with their ground state (3 atoms, 108 k-points, 179 bands, 100 eV screening cutoff): 11 s on 4 vCPUs (AMD EPYC).", "G₀W₀@r²SCAN quasiparticle energies with their ground state (3 atoms, 256 k-points, 179 bands, 100 eV screening cutoff): 11 s on 16 vCPUs (AMD EPYC).", "r²SCAN+rVV10 single point with band energies, 2 runs (3 atoms, 338 k-points): 5 s (bands at 4 k-points) and 6 s (bands at 14 k-points) on 4 vCPUs (AMD EPYC).", "G₀W₀@r²SCAN quasiparticle energies without the basis correction, with their ground state (3 atoms, 256 k-points, 179 bands, 100 eV screening cutoff): 45 s on 4 vCPUs (Intel Xeon).", "G₀W₀@r²SCAN quasiparticle energies with the basis correction, with their ground state (3 atoms, 256 k-points, 129 bands, 100 eV screening cutoff): 51 s on 4 vCPUs (Intel Xeon).", "r²SCAN single point, 2 runs (3 atoms): 5 s (196 k-points) and 5 s (675 k-points) on 4 vCPUs (AMD EPYC).", "r²SCAN single point with band energies, 3 runs (3 atoms, 338 k-points): from 5 s (bands at 11 k-points) to 8 s (bands at 214 k-points) on 4 vCPUs (AMD EPYC), summing to 19 s.", "r²SCAN+SOC single point with band energies (3 atoms, 242 k-points, with a search for the band edges over many further k-points): 11 s on 4 vCPUs (AMD EPYC).", "r²SCAN single point with band energies (3 atoms, 338 k-points, bands at 2 k-points): 5 s on 4 vCPUs (AMD EPYC).", "Together these used 14 vCPU-minutes."]}}